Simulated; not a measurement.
{"formula": "Gd3Si2S8Br", "space_group": "C2/c", "property": "electric field gradients and quadrupole couplings", "method": {"name": "r²SCAN", "program": "dft", "known_error": "In our tests on 74 crystals, none a known magnet or with a U, 83 quadrupole couplings lay typically 10% from the measured ones, but small ones can be far off, and in four salts with nearly degenerate d orbitals Fe's Mössbauer splittings were mostly 1.6 to 3 times too large."}, "notes": ["The gradients are for atoms at rest. Vzz is the tensor's principal value of largest size. A coupling is the size of eQVzz/h, for the isotope's tabulated quadrupole moment Q (Stone, IAEA, INDC(NDS)-0833, 2021). A site's number counts its element's sites in the structure's order.", "Spin–orbit coupling is left out, which can move the gradients at and beside Gd. In our tests it moved some heavy elements' by next to nothing, and Bi's in Bi₂Se₃ by over half.", "The gradient at Gd1 and Gd2 is less sure than the known error says: in our tests on three metals, Gd's was 0.4 to 1.6 times the measured one.", "The gradients are those of the magnetic state, whose order, uneven filling of the orbitals or slight distortion can give a site a gradient or an asymmetry that the structure's symmetry forbids. Where it makes a site's atoms differ, the largest is given. An NQR line leaves out the hyperfine field of that order, which would split it.", "The remaining notes are on the crystal's structure and ground state.", "The gap in r²SCAN is typically 20 to 30% too narrow, by our tests.", "r²SCAN can choose the wrong magnetic order, or give one to a crystal that really has none."], "caution": "Some of these results are doubtful; see the notes after them.", "structure": {"cell": {"a": 15.744, "b": 7.526, "c": 10.809, "beta": 100.19}, "sites": [["Gd", "4e", 0, 0.1335, 0.25], ["Gd", "8f", 0.2011, 0.3747, 0.6801], ["Si", "8f", 0.1569, 0.0372, 0.0227], ["S", "8f", 0.0678, 0.1693, 0.5315], ["S", "8f", 0.1421, 0.2559, 0.1398], ["S", "8f", 0.1442, 0.0959, 0.8293], ["S", "8f", 0.2175, 0.4352, 0.4121], ["Br", "4e", 0, 0.5139, 0.25]], "relaxed_in": "r²SCAN", "starting_structure": "a measured one from the Crystallography Open Database"}, "values": {"sites": {"Gd1": {"Vzz_1e21_V_per_m2": 8.68, "asymmetry": 0.89, "isotope": "155Gd", "quadrupole_coupling_size_MHz": 267, "highest_NQR_line_MHz": 150}, "Gd2": {"Vzz_1e21_V_per_m2": -9.44, "asymmetry": 0.66, "isotope": "155Gd", "quadrupole_coupling_size_MHz": 290, "highest_NQR_line_MHz": 155}, "Si": {"Vzz_1e21_V_per_m2": -1.03, "asymmetry": 0.02}, "S1": {"Vzz_1e21_V_per_m2": 9.23, "asymmetry": 0.41, "isotope": "33S", "quadrupole_coupling_size_MHz": 15.5, "highest_NQR_line_MHz": 7.96}, "S2": {"Vzz_1e21_V_per_m2": 9.41, "asymmetry": 0.2, "isotope": "33S", "quadrupole_coupling_size_MHz": 15.8, "highest_NQR_line_MHz": 7.95}, "S3": {"Vzz_1e21_V_per_m2": 8.37, "asymmetry": 0.19, "isotope": "33S", "quadrupole_coupling_size_MHz": 14.1, "highest_NQR_line_MHz": 7.07}, "S4": {"Vzz_1e21_V_per_m2": 7.04, "asymmetry": 0.52, "isotope": "33S", "quadrupole_coupling_size_MHz": 11.8, "highest_NQR_line_MHz": 6.16}, "Br": {"Vzz_1e21_V_per_m2": -13.0, "asymmetry": 0.1, "Vzz_axis": "at 90° to its shortest bond (to Gd)", "isotope": "79Br", "quadrupole_coupling_size_MHz": 97.0, "highest_NQR_line_MHz": 48.6}}}, "ground_state": {"method": "r²SCAN", "program": "dft", "energy_above_hull_meV_per_atom": 4, "magnetic_order": "antiferromagnetic", "kind_of_order_is_decided_in_this_method": false}, "notes_on_the_results": {"notes": ["By Löwdin's projections, Br's p orbital along the axis of Vzz holds 1.90 electrons, and the two across it 1.77 each on average. These counts move charge from anions to cations, so they compare only between sites with like neighbours, and to about 0.03 electron. In our tests an imbalance of under 0.2 electron followed the gradient poorly.", "Where the asymmetry is near 1, Vzz's sign and axis say little.", "The remaining notes are on the crystal's structure and ground state.", "The magnetic order is undecided, since the lowest states are too close to rank with confidence."]}, "run_times": {"this_property": ["r²SCAN single point with electric field gradients (28 atoms, 72 k-points, spin-polarised): 2.4 min on 16 vCPUs (AMD EPYC).", "r²SCAN single point (28 atoms, 72 k-points, spin-polarised): 3.0 min on 16 vCPUs (AMD EPYC).", "Together these used 86 vCPU-minutes."]}}